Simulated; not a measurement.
{"material": "amorphous SiO₂/largely crystalline HfO₂ with an oxide layer of 50% Ga and 50% Y", "family": "dipole layers between amorphous silica and largely crystalline hafnia", "design": {"dopant": "Ga", "codopant": "Y", "share": 50}, "added_cations_1e14_per_cm2": {"Ga": 3.63, "Y": 3.63}, "method": "Learned potentials made this structure. NEP89 quenched the two films, and PET-MAD relaxed them, and then, with every mass set to 25 u, melted the middle of the stack at 5000 K, held it at 3200 K for 4.5 ps, cooled it to 1400 K in 9 ps and then to 100 K, and relaxed it. r²SCAN at 500 eV (PAW, Γ point, dipole correction) then relaxed it for up to 12 steps, towards 0.12 eV/Å. Atoms tagged 0 stayed where the potentials put them, and those tagged 2 moved as one body. The undoped stacks' and crystalline oxides' values were calculated beforehand in the DFT code, with the same PAW files. A threshold shift is the vacuum step of a blank, which is the same stack with a layer of HfO₂, less this stack's.", "check_against_measurements": "This method missed its check: for six elements, differences between mean shifts were 0.32 V off, where 0.25 was allowed and predicting no change gives 0.44. That supports a large change's direction, and not its size. The other quantities are unchecked. No measured shift was compared for Ga. Measured with Y alone, in other stacks: −0.14 V for 0.1 nm of its oxide, and −0.22 V for 0.7 nm (Zheng et al., IEEE Transactions on Electron Devices, 2022).", "limits": "There is no silicon channel, gate metal or fixed charge, and the layer was put at the interface by hand. The potentials have no explicit long-range electrostatics. PET-MAD's energies favour large dipoles more than r²SCAN's do, so it probably exaggerates differences between layers. The slab's free faces can set its gap. The melt's height is fixed by an assumed volume for each oxide, which the added thickness mostly repeats.", "note": "This is one small glass. Its step scatters from glass to glass by 0.6 to 1.2 V, depending on the layer, so only the mean of many is a prediction. A state's shares are as the DFT code divides it among the atoms, and another division would give other shares.", "zero_of_the_shifts": "The blank only adds HfO₂ to HfO₂, which should shift nothing, yet its vacuum step lies 0.26 ± 0.05 V from that of the stack with no layer, for an unknown cause. So the zero of these shifts is unsure by about that much, and those from the blank were mostly more negative than the measured ones. This layer's mean shift is negative from the blank and positive from the stack with no layer, so the calculation doesn't show which way it moves a threshold.", "threshold_shift_of_all_cells_V": {"mean": -0.249, "standard_error": 0.071, "cells": 126, "mean_from_the_stack_with_no_layer": 0.009}, "r2SCAN": {"vacuum_step_hafnia_less_silica_eV": -1.584, "slab_gap_eV": 4.309, "highest_filled_state_shares": {"Si": 0.02, "O": 0.95, "Hf": 0.01, "Y": 0.02, "Ga": 0.0}, "lowest_empty_state_shares": {"Si": 0.0, "O": 0.42, "Hf": 0.54, "Y": 0.02, "Ga": 0.02}, "threshold_shift_V": -0.281, "largest_force_left_eV_per_angstrom": 0.068, "dopants": {"Ga": {"effective_coordination_number": 4.04, "oxygen_bond_angstrom": 1.86, "share_of_its_oxygens_on_Si": 0.5, "share_of_its_oxygens_on_Hf": 0.43}, "Y": {"effective_coordination_number": 5.31, "oxygen_bond_angstrom": 2.286, "share_of_its_oxygens_on_Si": 0.43, "share_of_its_oxygens_on_Hf": 0.57}}, "Si_O_Si_bridges": 42, "oxygens_on_one_Si": 12, "O_O_bonds": 0}, "structure_from_the_learned_potentials": {"cell_angstrom": [10.5, 10.5, 29.0], "elements": "Si O O O O Si O Si O O O O O O O O Si O O O O Si Si O Si Si Si Si O O O O O O O O O Si O O O Si Si O O O Si O Si Si Si Si O O Si O O O O O O O Si Si O O Si Si O Si O O O O O O O Hf O O O O O O Hf Hf Hf Hf Hf Hf Hf O O Hf Hf Hf Hf Hf Hf Hf Hf Hf Hf O O O O O Hf O O O Hf O O Hf O O O O O O O O O O O O O Hf O O Hf O O O O O Hf O O O O O Y Ga Y O O O O O O O O Y Y O Ga O O Ga Ga O", "tags": "00000110011001011111111110001000100000011011111001110100100101001111111022111212111212111222212111111221221221112122111222122212221122221112211211111111111111111111", "positions_angstrom": [[9.438, 1.567, 7.388], [3.667, 6.087, 7.547], [10.252, 8.343, 5.767], [7.912, 2.169, 7.541], [0.241, 3.894, 8.669], [1.263, 6.534, 12.252], [8.883, 9.573, 13.146], [0.986, 3.529, 7.296], [6.335, 0.138, 7.302], [6.821, 4.76, 10.289], [5.657, 6.537, 11.985], [3.45, 8.221, 9.071], [4.907, 9.695, 5.41], [1.681, 1.978, 10.882], [9.073, 8.654, 8.267], [2.921, 0.155, 12.416], [7.699, 3.941, 13.993], [7.762, 10.472, 10.708], [8.318, 5.003, 15.083], [4.454, 8.632, 12.898], [2.925, 6.374, 12.367], [6.249, 6.247, 10.516], [8.978, 9.777, 11.538], [0.768, 5.727, 10.855], [10.247, 5.0, 9.786], [6.342, 1.71, 7.658], [2.511, 9.424, 8.48], [1.383, 8.343, 5.971], [0.434, 5.858, 13.514], [2.467, 2.821, 7.418], [5.47, 8.047, 7.351], [5.261, 2.635, 6.841], [1.463, 9.254, 15.54], [9.355, 0.16, 6.607], [1.267, 4.969, 6.622], [10.402, 2.577, 6.532], [9.43, 6.233, 9.007], [3.481, 10.419, 5.822], [10.253, 1.352, 8.782], [1.73, 10.27, 9.577], [5.037, 6.28, 9.506], [2.72, 5.62, 6.301], [4.522, 10.254, 12.697], [9.277, 3.944, 10.568], [6.041, 1.659, 9.263], [4.628, 6.341, 14.341], [2.535, 1.792, 12.296], [7.583, 8.795, 6.022], [6.082, 9.27, 6.487], [6.55, 1.066, 10.687], [4.356, 6.99, 12.866], [8.797, 7.645, 9.49], [2.229, 6.995, 5.537], [9.384, 8.396, 10.784], [9.071, 9.065, 6.678], [2.196, 9.582, 5.252], [8.495, 2.535, 14.049], [1.453, 8.596, 7.577], [3.56, 4.339, 5.634], [7.264, 7.37, 9.945], [3.37, 10.364, 7.463], [1.043, 8.112, 12.371], [4.518, 7.212, 8.36], [3.714, 2.834, 6.321], [10.3, 0.283, 11.311], [7.907, 4.636, 12.578], [9.459, 2.276, 15.323], [7.8, 3.856, 11.173], [7.181, 2.382, 11.439], [0.697, 0.914, 10.075], [5.316, 0.264, 11.36], [3.457, 1.497, 5.391], [0.26, 9.888, 21.721], [3.764, 2.114, 21.93], [10.365, 5.888, 17.603], [7.057, 1.297, 18.691], [1.917, 0.675, 19.793], [7.263, 0.642, 23.31], [5.514, 3.596, 20.083], [7.259, 9.888, 21.723], [5.589, 9.05, 19.868], [5.348, 6.236, 19.584], [3.667, 3.589, 18.103], [5.511, 7.049, 23.741], [7.125, 5.005, 19.565], [3.762, 0.64, 23.309], [9.089, 2.115, 18.563], [7.445, 10.068, 19.622], [0.282, 9.914, 19.631], [2.011, 8.479, 22.206], [9.012, 3.232, 22.226], [9.01, 4.606, 23.695], [2.012, 1.792, 23.746], [9.064, 7.396, 18.208], [5.511, 8.479, 22.206], [2.178, 2.213, 18.518], [10.279, 5.784, 15.388], [5.481, 2.438, 17.964], [5.569, 7.742, 17.981], [3.785, 4.894, 19.628], [3.61, 9.911, 19.634], [7.26, 5.898, 23.32], [3.76, 5.899, 23.32], [4.099, 1.102, 18.728], [9.01, 7.048, 23.741], [5.51, 9.853, 23.673], [4.344, 6.158, 17.081], [2.009, 4.606, 23.695], [5.512, 3.23, 22.227], [6.219, 7.838, 16.008], [8.596, 2.318, 16.658], [3.34, 3.792, 15.051], [0.261, 5.898, 23.319], [3.778, 8.731, 17.986], [3.759, 4.638, 21.741], [0.262, 0.642, 23.309], [5.262, 2.077, 16.134], [0.108, 3.51, 15.367], [2.079, 3.529, 20.15], [0.26, 4.64, 21.739], [5.511, 4.607, 23.694], [7.262, 4.64, 21.74], [1.998, 8.683, 20.084], [0.261, 2.117, 21.93], [9.014, 9.851, 23.674], [2.01, 7.048, 23.739], [1.756, 6.174, 15.827], [3.761, 7.362, 21.924], [0.26, 7.362, 21.922], [9.011, 8.477, 22.206], [7.246, 6.45, 17.97], [8.834, 3.533, 19.987], [2.013, 3.231, 22.226], [9.012, 1.791, 23.748], [7.261, 7.361, 21.923], [7.263, 2.116, 21.931], [0.091, 0.7, 17.991], [6.734, 4.055, 17.822], [0.271, 4.883, 19.501], [5.514, 1.791, 23.748], [2.012, 9.853, 23.674], [9.144, 0.674, 20.0], [8.979, 8.65, 20.026], [3.756, 9.887, 21.721], [7.821, 9.063, 15.414], [4.832, 2.414, 14.353], [0.83, 9.859, 13.487], [2.052, 1.655, 16.505], [10.056, 0.759, 15.17], [0.218, 8.602, 18.085], [2.05, 5.941, 19.247], [5.149, 0.54, 13.954], [0.35, 3.252, 18.336], [3.842, 2.629, 12.668], [9.19, 7.499, 15.9], [6.346, 5.529, 16.022], [1.992, 7.458, 17.583], [6.138, 3.838, 14.377], [1.825, 2.814, 15.071], [7.559, 9.064, 17.834], [9.038, 6.017, 19.749], [0.871, 0.185, 16.406], [3.41, 5.574, 15.467], [1.463, 1.833, 13.544]]}, "structure_after_r2SCAN": {"cell_angstrom": [10.5, 10.5, 29.0], "elements": "Si O O O O Si O Si O O O O O O O O Si O O O O Si Si O Si Si Si Si O O O O O O O O O Si O O O Si Si O O O Si O Si Si Si Si O O Si O O O O O O O Si Si O O Si Si O Si O O O O O O O Hf O O O O O O Hf Hf Hf Hf Hf Hf Hf O O Hf Hf Hf Hf Hf Hf Hf Hf Hf Hf O O O O O Hf O O O Hf O O Hf O O O O O O O O O O O O O Hf O O Hf O O O O O Hf O O O O O Y Ga Y O O O O O O O O Y Y O Ga O O Ga Ga O", "tags": "00000110011001011111111110001000100000011011111001110100100101001111111022111212111212111222212111111221221221112122111222122212221122221112211211111111111111111111", "positions_angstrom": [[9.438, 1.567, 7.388], [3.667, 6.087, 7.547], [10.252, 8.343, 5.767], [7.912, 2.169, 7.541], [0.241, 3.894, 8.669], [1.261, 6.566, 12.158], [8.8, 9.624, 13.055], [0.986, 3.529, 7.296], [6.335, 0.138, 7.302], [6.82, 4.736, 10.168], [5.667, 6.487, 11.951], [3.45, 8.221, 9.071], [4.907, 9.695, 5.41], [1.688, 1.986, 10.808], [9.073, 8.654, 8.267], [2.931, 0.143, 12.336], [7.632, 3.988, 13.863], [7.771, 10.501, 10.584], [8.251, 5.05, 14.948], [4.466, 8.615, 12.787], [2.914, 6.377, 12.276], [6.252, 6.213, 10.472], [8.948, 9.803, 11.455], [0.794, 5.737, 10.782], [10.246, 5.001, 9.765], [6.342, 1.71, 7.658], [2.511, 9.424, 8.48], [1.383, 8.343, 5.971], [0.372, 5.912, 13.376], [2.467, 2.821, 7.418], [5.47, 8.047, 7.351], [5.261, 2.635, 6.841], [1.437, 9.355, 15.448], [9.355, 0.16, 6.607], [1.267, 4.969, 6.622], [10.402, 2.577, 6.532], [9.43, 6.233, 9.007], [3.481, 10.419, 5.822], [10.253, 1.352, 8.782], [1.725, 10.259, 9.576], [5.011, 6.28, 9.51], [2.72, 5.62, 6.301], [4.53, 10.235, 12.614], [9.286, 3.938, 10.55], [5.998, 1.688, 9.239], [4.571, 6.361, 14.266], [2.548, 1.776, 12.202], [7.583, 8.795, 6.022], [6.082, 9.27, 6.487], [6.543, 1.077, 10.632], [4.343, 6.978, 12.775], [8.785, 7.637, 9.474], [2.229, 6.995, 5.537], [9.362, 8.395, 10.769], [9.071, 9.065, 6.678], [2.196, 9.582, 5.252], [8.452, 2.594, 13.836], [1.453, 8.596, 7.577], [3.56, 4.339, 5.634], [7.254, 7.354, 9.92], [3.37, 10.364, 7.463], [1.069, 8.152, 12.281], [4.518, 7.212, 8.36], [3.714, 2.834, 6.321], [10.292, 0.286, 11.273], [7.839, 4.71, 12.46], [9.396, 2.338, 15.12], [7.787, 3.858, 11.093], [7.169, 2.388, 11.383], [0.7, 0.913, 10.044], [5.332, 0.232, 11.282], [3.457, 1.497, 5.391], [0.113, 10.183, 21.458], [3.617, 2.409, 21.666], [10.219, 6.089, 17.37], [6.914, 1.547, 18.489], [1.762, 0.915, 19.525], [7.116, 0.937, 23.047], [5.368, 3.869, 19.822], [7.112, 10.183, 21.46], [5.453, 9.298, 19.611], [5.232, 6.498, 19.374], [3.532, 3.844, 17.836], [5.364, 7.344, 23.478], [7.002, 5.263, 19.318], [3.615, 0.936, 23.046], [8.942, 2.349, 18.335], [7.303, 10.303, 19.352], [0.126, 10.154, 19.38], [1.864, 8.774, 21.943], [8.865, 3.528, 21.962], [8.863, 4.902, 23.432], [1.866, 2.087, 23.482], [8.932, 7.634, 17.956], [5.364, 8.774, 21.942], [2.064, 2.463, 18.298], [10.164, 5.885, 15.228], [5.352, 2.678, 17.777], [5.408, 7.96, 17.732], [3.644, 5.183, 19.346], [3.469, 10.155, 19.378], [7.114, 6.194, 23.057], [3.614, 6.194, 23.056], [3.977, 1.387, 18.59], [8.864, 7.343, 23.478], [5.363, 10.148, 23.409], [4.232, 6.344, 16.941], [1.862, 4.902, 23.431], [5.365, 3.526, 21.963], [6.087, 8.029, 15.783], [8.471, 2.412, 16.411], [3.251, 3.881, 14.845], [0.114, 6.193, 23.056], [3.647, 8.99, 17.723], [3.612, 4.934, 21.477], [0.115, 0.937, 23.046], [5.098, 2.14, 15.994], [0.034, 3.571, 15.163], [1.948, 3.809, 19.893], [0.113, 4.935, 21.476], [5.364, 4.902, 23.431], [7.115, 4.936, 21.476], [1.85, 8.943, 19.824], [0.114, 2.412, 21.667], [8.867, 10.146, 23.41], [1.863, 7.343, 23.476], [1.66, 6.266, 15.668], [3.614, 7.657, 21.661], [0.113, 7.657, 21.659], [8.864, 8.773, 21.943], [7.113, 6.696, 17.748], [8.695, 3.803, 19.735], [1.866, 3.526, 21.962], [8.865, 2.086, 23.484], [7.114, 7.657, 21.66], [7.116, 2.412, 21.668], [-0.105, 0.908, 17.756], [6.642, 4.276, 17.571], [0.144, 5.127, 19.244], [5.367, 2.086, 23.485], [1.865, 10.149, 23.411], [8.992, 0.929, 19.771], [8.841, 8.903, 19.769], [3.61, 10.182, 21.458], [7.701, 9.25, 15.166], [4.809, 2.44, 14.214], [0.816, 9.891, 13.385], [1.954, 1.764, 16.346], [9.989, 0.815, 14.984], [0.082, 8.836, 17.819], [1.906, 6.207, 18.983], [5.181, 0.526, 13.855], [0.215, 3.475, 18.098], [3.862, 2.604, 12.553], [9.041, 7.623, 15.643], [6.296, 5.744, 15.803], [1.872, 7.73, 17.277], [6.082, 3.873, 14.253], [1.754, 2.903, 14.893], [7.482, 9.317, 17.562], [8.918, 6.286, 19.511], [0.768, 0.299, 16.27], [3.307, 5.615, 15.383], [1.463, 1.822, 13.427]]}, "run_times": ["melt and quench of 2 cells with the learned potential PET-MAD, 64 runs (164 atoms): 1,965 to 5,488 s each on 4 vCPUs (AMD EPYC, Intel Xeon).", "r²SCAN relaxation, 127 runs (164 atoms): 103 to 983 s each on 16 vCPUs (AMD EPYC, Intel Xeon).", "HSE06 single point, 4 runs (164 atoms): 441 to 606 s each on 16 vCPUs (AMD EPYC)."]}